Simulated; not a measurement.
{"formula": "Y12Ni6Sn", "space_group": "Im-3", "property": "surface energy and work function", "of": {"face": "(1 1 0)", "terminations": ["Sn, with YNi at 0.81 Å beneath it as cut", "YNi, with 2 Y at 0.49 Å beneath it as cut"]}, "method": {"name": "r²SCAN on a slab", "program": "dft", "known_error": "In our r²SCAN tests on four faces of Fe and Ni, work functions were 0.25 to 1.0 eV too low, and Fe's mean surface energy matched measurement; other magnets' are untested."}, "notes": ["The slab was started in the crystal's magnetic order, and no other was tried at the face.", "The surface stress is rough: in our test on one face of a metal, it went from 0.8 to 1.9 N/m with the mesh and the thickness.", "The cut breaks 20.9 Y–Y (3.58 to 3.68 Å), 9.0 Y–Sn (3.49 Å), 6.0 Y–Ni (2.90 Å) and 1.5 Ni–Ni (2.34 Å) bonds per nm², for the two new faces together.", "The slab's two sides differ, so its energy and stress are their means, and any pair of numbers is in the order of the terminations.", "The slab is bare and stoichiometric. A learned potential (PET-OMat) chose its cut and starting positions, from which r²SCAN relaxed it, with its middle held. A reconstruction may have been missed, and no other thickness was tried.", "The values leave out spin–orbit coupling."], "caution": "The crystal's structure or ground state is in some doubt; see the notes after the results.", "values": {"mean_surface_energy_J_per_m2": 1.16, "work_function_eV": [3.8, 3.29], "mean_tensile_surface_stress_averaged_over_directions_N_per_m": 0.4, "outer_atoms_move_out_from_slab_middle_A": [{"Sn": -0.38}, {"Ni": -0.22, "Y": -0.14}]}, "structure": {"cell": {"a": 9.735}, "sites": [["Y", "24g", 0, 0.189, 0.3045], ["Ni", "12e", 0.1203, 0, 0.5], ["Sn", "2a", 0, 0, 0]], "relaxed_in": "r²SCAN", "starting_structure": "a calculated one from the Materials Cloud three-dimensional crystals database, as copied in the data set Massive Atomic Diversity", "slab": {"atoms": 38, "thickness_A": 13.8, "surface_cell": {"a": 8.43, "b": 8.43, "gamma": 109.5}}}, "ground_state": {"method": "r²SCAN", "program": "dft", "energy_above_hull_meV_per_atom": 0, "magnetic_order": "ferromagnetic", "kind_of_order_is_decided_in_this_method": false}, "notes_on_the_results": {"notes": ["Another cut of this face gives 1.15 J/m².", "The remaining notes are on the crystal's structure and ground state.", "The magnetic order is undecided, since a rougher run with opposed spins, which are slight within the atomic spheres, ended near or below parallel spins and wasn't followed up. DFT often gives a metal weak moments that the real one lacks, so this one's may not be real."]}, "run_times": {"this_property": ["The learned potential PET-OMat, first guess at the structure, which DFT may not use (19 atoms): 11 s on 4 vCPUs (Intel Xeon).", "The learned potential PET-OMat, screening and relaxations of candidate slabs, 4 runs (at most 96 atoms): from 45 s (1 face) to 2.9 min (8 faces) on 16 vCPUs, summing to 5.6 min.", "r²SCAN relaxation in a fixed cell, 5 runs (spin-polarised, cell with vacuum): from 4.2 min (57 atoms, 16 k-points, 5 steps) to 38 min (76 atoms, 15 k-points, 11 steps) on 16 vCPUs (AMD EPYC), summing to 65 min.", "r²SCAN single point, 9 runs (spin-polarised): from 3.6 min (19 atoms, 504 k-points) to 15 min (76 atoms, 28 k-points, cell with vacuum) on 16 vCPUs (AMD EPYC), summing to 77 min.", "Together these used 39 vCPU-hours.", "These runs were for 5 cuts of its faces together."]}}